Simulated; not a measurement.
{"formula": "La2Pd4Pt2B", "space_group": "I4/mmm", "property": "surface energy and work function", "of": {"face": "(1 1 0)", "terminations": ["Pd2Pt2B, with Pd at 2.04 Å beneath it as cut", "Pd, with 2 La at 0.10 Å beneath it as cut"]}, "method": {"name": "r²SCAN on a slab", "program": "dft", "known_error": "In our r²SCAN tests, work functions were 0.2 eV too low on average and up to 0.7 (37 faces of 16 crystals), and five elements' mean surface energies within 21% of measurement; compounds' are untested."}, "notes": ["The surface stress is rough: in our test on one face of a metal, it went from 0.8 to 1.9 N/m with the mesh and the thickness.", "The slab's two sides differ, so its energy and stress are their means, and any pair of numbers is in the order of the terminations.", "The slab is bare and stoichiometric. A learned potential (PET-OMat) chose its cut and starting positions, from which r²SCAN relaxed it, with its middle held. A reconstruction may have been missed, and no other thickness was tried.", "The values leave out spin–orbit coupling."], "structure": {"cell": {"a": 6.072, "c": 8.566}, "sites": [["La", "4d", 0, 0.5, 0.25], ["Pd", "8h", 0.2622, 0.2622, 0], ["Pt", "4e", 0, 0, 0.2455], ["B", "2a", 0, 0, 0]], "relaxed_in": "r²SCAN", "starting_structure": "a calculated one from the Alexandria database", "slab": {"atoms": 27, "thickness_A": 12.9, "surface_cell": {"a": 6.06, "b": 6.06, "gamma": 89.9}}}, "values": {"mean_surface_energy_J_per_m2": 1.34, "work_function_eV": [4.96, 3.16], "mean_tensile_surface_stress_averaged_over_directions_N_per_m": 2.7, "outer_atoms_move_out_from_slab_middle_A": [{"Pd": -0.05, "B": -0.06, "Pt": -0.1}, {"Pd": -0.16}]}, "ground_state": {"method": "r²SCAN", "program": "dft", "energy_above_hull_meV_per_atom": 6, "magnetic_order": "none"}, "notes_on_the_results": {"notes": ["The cut breaks 10.9 La–Pd (3.03 Å), 10.9 La–Pt (3.04 Å), 5.4 Pd–Pd (2.89 Å), 5.4 Pd–Pt (2.99 Å) and 2.7 Pd–B (2.25 Å) bonds per nm², for the two new faces together."]}, "run_times": {"this_property": ["The learned potential PET-OMat, first guess at the structure, which DFT may not use (9 atoms): 12 s on 4 vCPUs (AMD EPYC).", "The learned potential PET-OMat, screening and relaxations of candidate slabs, 3 runs (at most 112 atoms): from 25 s (1 face) to 3.0 min (12 faces) on 16 vCPUs (AMD EPYC), summing to 3.9 min.", "r²SCAN relaxation in a fixed cell, 3 runs (27 atoms, 36 k-points, cell with vacuum, 5 steps): 26 to 66 s each on 16 vCPUs, summing to 2.3 min.", "r²SCAN single point, 3 runs (27 atoms, 81 k-points, cell with vacuum): 21 to 84 s each on 16 vCPUs, summing to 2.6 min.", "r²SCAN single point, 3 runs (9 atoms): from 83 s (1,134 k-points) to 92 s (1,296 k-points) on 4 vCPUs (Intel Xeon), summing to 4.4 min.", "Together these used 2.7 vCPU-hours.", "These runs were for 3 cuts of its faces together."]}}